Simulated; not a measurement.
{"formula": "ScPO4", "space_group": "Cmcm", "property": "band gap under pressure", "method": {"name": "r²SCAN, from cells of slightly less and more volume with the shape and atoms relaxed, at 0 K", "program": "dft", "known_error": "In our tests of r²SCAN on nine mostly stiff crystals without moments, the gap's dE/d ln V was on average 1.0 eV from the measured one and its dE/dP 7 meV per GPa, though a soft crystal's error per GPa can be many times that."}, "notes": ["The remaining notes are on the crystal's structure and ground state.", "The gap in r²SCAN is typically 20 to 30% too narrow, by our tests."], "caution": "Some of these results are doubtful; see the notes after them.", "values": {"gap_slope_with_pressure_meV_per_GPa": 16.1, "gap_slope_with_log_volume_eV": -1.54, "least_direct_gap_slope_with_log_volume_eV": -0.59, "hydrostatic_bulk_modulus_GPa": 95.6}, "structure": {"cell": {"a": 5.293, "b": 8, "c": 6.678}, "sites": [["Sc", "4a", 0, 0, 0], ["P", "4c", 0, 0.3526, 0.25], ["O", "8f", 0, 0.2487, 0.0604], ["O", "8g", 0.241, 0.4661, 0.25]], "relaxed_in": "r²SCAN", "starting_structure": "a calculated one from the Open Quantum Materials Database"}, "ground_state": {"method": "r²SCAN", "program": "dft", "energy_above_hull_meV_per_atom": 61, "band_gap_eV": 4.0, "magnetic_order": "none"}, "notes_on_the_results": {"notes": ["With 2% less and more volume (steps of 0.02 in ln V), and the shape and atoms relaxed, the pressure changes by +1.99 and −1.83 GPa, which is a bulk modulus of 95.6 GPa. Each 1% of volume changes a by 0.10%, b by 0.50% and c by 0.40%.", "The r²SCAN gap changes by +29 meV when squeezed and by −32 meV when stretched, so dE/d ln V is −1.54 eV and dE/dP is 16.1 meV per GPa.", "The least direct gap changes by +13 meV when squeezed and by −10 meV when stretched, so its dE/d ln V is −0.59 eV and its dE/dP is 6.2 meV per GPa.", "A slope of under 1 eV in the volume is within the method's error, so even its sign is unsure.", "The remaining notes are on the crystal's structure and ground state.", "The crystal lies 61 meV per atom above another structure of this formula, a measured one (COD 9001949) in space group I4_1/amd."]}, "run_times": {"this_property": ["r²SCAN relaxation in a fixed cell, 6 runs (12 atoms, 320 k-points): from 4 s (1 step) to 12 s (3 steps) on 16 vCPUs, summing to 54 s.", "r²SCAN single point with band energies, 3 runs (12 atoms, 60 k-points, bands at 55 k-points): 13 s each on 4 vCPUs (Intel Xeon), summing to 39 s.", "Together these used 17 vCPU-minutes."]}}